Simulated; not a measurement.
{"formula": "SrPtIrO6", "space_group": "P312", "property": "Bader charges", "method": {"name": "r²SCAN, with Bader's analysis of the density", "program": "our DFT code", "known_error": "In our tests on over 100 crystals, our DFT code's and VASP's mean charges of an element differed by 0.01 e in the median, and by about 0.3 e at most, in perchlorates, where our DFT code's match a calculation with all the electrons."}, "notes": ["A Bader charge is not an oxidation state: in a salt it's usually smaller, and in an alloy it also counts how the atoms share the space.", "Our own script averages the atoms' charges, and gives any maximum of the density on a bond between two like atoms of a non-metal or metalloid to those atoms.", "The values leave out spin–orbit coupling.", "The remaining notes are on the crystal's structure and ground state.", "The magnetic orders were compared without spin–orbit coupling, which is strong on Ir, and can change which is lowest.", "r²SCAN can choose the wrong magnetic order, or give one to a crystal that really has none."], "caution": "The crystal's structure or ground state is in some doubt; see the notes after the results.", "values": {"mean_charges_e": {"Sr": 1.71, "Pt": 1.71, "Ir": 2.2, "O": -0.94}, "mean_basin_volumes_Å3": {"Sr": 17.7, "Pt": 12.6, "Ir": 11.1, "O": 14.2}}, "structure": {"cell": {"a": 5.242, "c": 5.329}, "sites": [["Sr", "1a", 0, 0, 0], ["Pt", "1d", "1/3", "2/3", 0.5], ["Ir", "1f", "2/3", "1/3", 0.5], ["O", "6l", 0.3734, 0.0083, 0.6988]], "relaxed_in": "r²SCAN", "starting_structure": "a calculated one from the Alexandria database"}, "ground_state": {"method": "r²SCAN", "program": "our DFT code", "energy_above_hull_meV_per_atom": 0, "magnetic_order": "antiferromagnetic"}, "notes_on_the_results": {"notes": ["The remaining notes are on the crystal's structure and ground state.", "Without a U, the gap in r²SCAN of a compound with moments on an open d shell can be several times too narrow."]}, "run_times": {"this_property": ["Our DFT code, r²SCAN single point with Bader charges (18 atoms, 196 k-points, spin-polarised): 23 s on 16 vCPUs (AMD EPYC)."]}}